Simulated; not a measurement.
{"material": "amorphous Hf₅₇Si₃₄Sc₉ oxide", "family": "amorphous high-κ oxides", "design": {"base": "Hf", "second": "Si", "second_percent": 34, "third": "Sc", "third_percent": 9, "fourth": null, "fourth_percent": 0, "nitrogen": 0}, "nominal_atomic_percent": {"Hf": 19.29, "O": 66.16, "Sc": 3.05, "Si": 11.51}, "method": "One cell of this glass, which learned potentials quenched from the melt and DFT then relaxed. One cell's values scatter about the glass's. Springs kept the hot anions from pairing. So fast a quench leaves more disorder than a real glass has, and the composition may really crystallise or unmix. VASP then calculated the cells in r²SCAN+rVV10 at one k-point, without spin. A cell counts as relaxed if no force is over 0.15 eV/Å. A learned potential proposes how the ions follow a strain or a field, and directions in which it slides are pinned. That can leave one cell's modulus a fifth too high. The moduli are Voigt's averages, an upper bound. Neighbours are counted within 1.32 times the cation's usual distance to its three nearest anions, and their means are over the cations. The mean bond length averages each kind of bond's median. The formation energy is from the elements' crystals and molecules, whose runs had their own cutoff and k-meshes, with no correction. The electrons' responses are plain r²SCAN's. The spectrum is of independent electrons on a finer mesh, with the empty bands raised by HSE06's shift. Tauc's line is fitted where α is 30,000 to 200,000 per cm, and no gap is given where it ends well below the cells' lowest transitions. The index is at 633 nm, from ε∞ in a finite field, with that spectrum's dispersion.", "check_against_measurements": {"summary": "Against measurements on dense films and bulk glasses of oxides and oxynitrides, this method's mean error, and its root-mean-square error in a change, were: density 1% low and 5% (45 cases); Young's modulus 18% low and 21% (29 cases); index 1% high and 3% (34 cases); dielectric constant κ 3% low and 37% (76 cases); Tauc gap 13% low and 23% (31 cases, and 1 with no value). Over amorphous materials of all sorts, they were 1% high and 2% for 50 bond lengths, and 1% high and 13% for 53 coordination numbers. No formation energy or thermal conductivity was compared.", "properties": {"density": {"bar": "met", "least_change_taken_as_resolved": "12%"}, "Young's modulus": {"bar": "missed, with an error in a change of 21% (23% among films), against a bar of 11% and 64% for predicting no change", "least_change_taken_as_resolved": "26%"}, "refractive index": {"bar": "missed, with an error in a change of 4.1% among films, against a bar of 3.5% and 19% for predicting no change", "least_change_taken_as_resolved": "7%"}, "dielectric constant κ": {"bar": "missed, with an error in a change of 37% (45% among films), against a bar of 15% and 90% for predicting no change", "least_change_taken_as_resolved": "57%"}, "Tauc gap": {"bar": "missed, with an error in a change of 23%, against a bar of 9% and 39% for predicting no change", "least_change_taken_as_resolved": "26%"}, "mean bond length": {"bar": "missed, with an error in a change of 2.7% among films, against a bar of 2% and 22% for predicting no change", "least_change_taken_as_resolved": "4%"}, "mean coordination number": {"bar": "missed, with an error in a change of 13% (15% among films), against a bar of 10% and 69% for predicting no change", "least_change_taken_as_resolved": "17%"}}}, "atoms_in_the_cell": {"Hf": 19, "O": 66, "Sc": 4, "Si": 11}, "density_g_per_cm3": 6.602, "youngs_modulus_gpa": 138.446, "mean_coordination": 5.706, "mean_bond_length_angstrom": 2.003, "formation_energy_ev_per_atom": -3.453, "static_dielectric_constant": 12.722, "refractive_index": 1.919, "tauc_gap_ev": 5.506, "bulk_modulus_gpa": 100.942, "shear_modulus_gpa": 54.446, "electronic_dielectric_constant": 3.594, "hse06_gap_between_levels_at_gamma_ev": 5.472, "failures": [], "structure_from_the_learned_potential": {"cubic_cell_side_angstrom": 10.785, "positions_angstrom": {"Hf": [[6.523, 4.812, 8.083], [2.817, 5.878, 3.306], [2.227, 6.89, 0.439], [0.806, 6.175, 8.164], [10.108, 10.449, 4.183], [3.055, 9.211, 9.446], [5.67, 6.522, 0.514], [5.749, 4.631, 4.953], [9.389, 10.071, 7.423], [8.951, 5.622, 5.169], [0.05, 2.138, 9.225], [3.319, 2.147, 3.655], [0.071, 4.103, 2.477], [1.908, 0.909, 6.55], [3.698, 1.486, 9.517], [9.654, 6.721, 1.206], [3.851, 9.468, 1.94], [9.136, 1.392, 1.18], [1.503, 1.167, 1.187]], "O": [[5.858, 7.825, 2.209], [2.345, 6.983, 4.877], [2.292, 4.785, 7.116], [4.336, 4.709, 8.673], [2.78, 9.385, 5.97], [1.329, 4.692, 4.019], [10.595, 0.454, 2.37], [4.007, 4.04, 3.926], [5.742, 10.297, 1.399], [7.604, 4.74, 6.37], [7.113, 3.213, 4.352], [4.726, 6.364, 4.04], [6.264, 4.63, 0.669], [0.281, 6.611, 10.129], [8.976, 2.916, 2.529], [5.161, 1.589, 2.964], [9.808, 3.8, 4.603], [1.713, 2.226, 5.01], [10.138, 9.076, 8.955], [1.167, 5.679, 1.668], [6.39, 3.013, 9.264], [0.673, 2.315, 7.366], [0.622, 8.946, 4.461], [10.457, 5.421, 6.62], [2.61, 7.091, 9.045], [2.596, 7.856, 2.227], [4.955, 3.61, 6.506], [7.363, 9.947, 8.072], [9.222, 1.39, 4.722], [5.49, 6.054, 6.62], [3.643, 0.822, 5.278], [3.817, 5.814, 1.154], [3.223, 2.359, 7.742], [10.77, 0.301, 10.568], [8.145, 10.713, 0.021], [0.005, 2.603, 0.873], [9.846, 8.781, 0.891], [4.759, 8.8, 8.303], [4.404, 2.673, 0.152], [10.676, 4.169, 9.153], [5.412, 10.127, 6.263], [8.505, 9.97, 5.577], [9.706, 5.918, 3.049], [3.27, 10.728, 0.088], [2.559, 10.776, 8.326], [7.743, 0.48, 2.555], [6.541, 8.375, 4.698], [1.87, 2.053, 10.092], [5.418, 0.483, 8.8], [9.452, 4.816, 0.682], [1.42, 8.903, 10.648], [6.768, 1.994, 0.831], [4.391, 9.416, 3.859], [8.222, 5.097, 9.093], [8.871, 2.633, 10.107], [2.715, 0.292, 2.564], [7.769, 7.233, 0.794], [8.759, 8.909, 3.347], [1.931, 2.785, 2.32], [0.177, 10.676, 6.252], [0.986, 7.79, 6.983], [8.88, 7.515, 5.723], [7.142, 6.017, 3.992], [5.949, 6.492, 9.306], [4.117, 8.211, 0.139], [9.244, 1.019, 8.27]], "Sc": [[0.803, 3.856, 5.815], [7.68, 9.242, 1.467], [4.429, 6.773, 8.047], [7.465, 1.049, 9.327]], "Si": [[6.253, 0.928, 2.04], [3.654, 3.894, 7.46], [5.765, 9.992, 7.818], [5.91, 3.207, 0.061], [4.13, 10.06, 5.274], [10.657, 9.426, 10.434], [6.037, 7.21, 3.702], [8.614, 2.716, 4.117], [8.116, 8.603, 4.831], [1.607, 8.24, 5.53], [9.249, 4.276, 9.968]]}}, "structure_relaxed_by_dft": {"cubic_cell_side_angstrom": 10.748, "positions_angstrom": {"Hf": [[6.491, 4.798, 8.051], [2.806, 5.848, 3.292], [2.227, 6.849, 0.441], [0.779, 6.154, 8.158], [10.064, 10.408, 4.144], [3.03, 9.18, 9.41], [5.657, 6.523, 0.489], [5.734, 4.628, 4.932], [9.355, 9.988, 7.369], [8.935, 5.637, 5.143], [0.052, 2.116, 9.187], [3.299, 2.137, 3.642], [0.081, 4.076, 2.473], [1.899, 0.89, 6.519], [3.696, 1.494, 9.482], [9.625, 6.7, 1.216], [3.854, 9.428, 1.917], [9.098, 1.408, 1.167], [1.497, 1.158, 1.18]], "O": [[5.822, 7.83, 2.19], [2.366, 6.959, 4.882], [2.287, 4.776, 7.094], [4.321, 4.684, 8.65], [2.765, 9.371, 5.95], [1.327, 4.67, 4.017], [10.57, 0.451, 2.344], [3.981, 4.024, 3.928], [5.733, 10.28, 1.395], [7.565, 4.744, 6.334], [7.09, 3.195, 4.343], [4.712, 6.33, 3.996], [6.251, 4.63, 0.648], [0.256, 6.586, 10.127], [8.966, 2.909, 2.535], [5.158, 1.592, 2.987], [9.772, 3.804, 4.609], [1.682, 2.2, 4.976], [10.096, 9.012, 8.925], [1.161, 5.654, 1.673], [6.355, 2.987, 9.231], [0.677, 2.306, 7.337], [0.617, 8.904, 4.429], [10.422, 5.423, 6.597], [2.58, 7.052, 9.022], [2.585, 7.83, 2.215], [4.973, 3.59, 6.495], [7.342, 9.87, 8.041], [9.247, 1.397, 4.72], [5.443, 6.038, 6.564], [3.638, 0.833, 5.263], [3.812, 5.78, 1.164], [3.221, 2.34, 7.698], [10.734, 0.299, 10.514], [8.111, 10.681, 0.017], [0.007, 2.602, 0.845], [9.793, 8.759, 0.895], [4.722, 8.753, 8.264], [4.391, 2.648, 0.189], [10.648, 4.165, 9.12], [5.4, 10.098, 6.239], [8.441, 9.977, 5.531], [9.688, 5.911, 3.067], [3.278, 10.68, 0.079], [2.521, 10.744, 8.305], [7.745, 0.477, 2.568], [6.489, 8.344, 4.705], [1.873, 2.047, 10.054], [5.398, 0.462, 8.773], [9.408, 4.794, 0.7], [1.412, 8.871, 10.63], [6.775, 2.006, 0.859], [4.373, 9.381, 3.837], [8.192, 5.084, 9.058], [8.839, 2.623, 10.058], [2.726, 0.305, 2.552], [7.725, 7.199, 0.783], [8.706, 8.852, 3.329], [1.91, 2.782, 2.309], [0.172, 10.618, 6.221], [0.976, 7.776, 6.966], [8.837, 7.531, 5.751], [7.129, 6.017, 3.961], [5.911, 6.477, 9.241], [4.116, 8.165, 0.131], [9.234, 0.975, 8.235]], "Sc": [[0.788, 3.835, 5.803], [7.656, 9.215, 1.451], [4.374, 6.734, 7.984], [7.452, 1.038, 9.268]], "Si": [[6.25, 0.935, 2.062], [3.647, 3.876, 7.422], [5.745, 9.933, 7.792], [5.895, 3.193, 0.074], [4.123, 10.033, 5.25], [10.612, 9.388, 10.397], [6.007, 7.2, 3.677], [8.595, 2.709, 4.126], [8.06, 8.589, 4.822], [1.602, 8.212, 5.512], [9.22, 4.268, 9.938]]}}, "run_times": ["melt and quench on the learned potential PET-MAD-S 1.6 (with VASP's single points, to correct its pressure), 6 runs (98 to 101 atoms): 6,146 to 6,949 s each on 4 vCPUs (AMD EPYC).", "r²SCAN+rVV10 relaxation in VASP, 6 runs (98 to 101 atoms): 450 to 6,605 s each on 16 vCPUs (AMD EPYC).", "r²SCAN response to a field in VASP, 4 runs (98 to 101 atoms): 1,652 to 2,692 s each on 16 vCPUs (AMD EPYC).", "r²SCAN+rVV10 force constants in VASP, 4 runs (98 to 101 atoms): 666 to 823 s each on 16 vCPUs (AMD EPYC).", "r²SCAN+rVV10 elastic constants in VASP, 6 runs (98 to 101 atoms): 1,010 to 1,615 s each on 16 vCPUs (AMD EPYC, Intel Xeon).", "HSE06 levels in VASP, 4 runs (98 to 101 atoms): 147 to 407 s each on 16 vCPUs (AMD EPYC, Intel Xeon).", "r²SCAN optical spectrum in VASP, 4 runs (98 to 101 atoms): 749 to 807 s each on 16 vCPUs (AMD EPYC, Intel Xeon)."]}